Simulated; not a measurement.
{"property": "the formation energy and dipole of a step, from a vicinal face", "crystal": "bcc Mo", "terrace": "(110)", "step": "the step along [001]", "vicinal_face": "(320)", "PBEsol_sizes_ang": {"terraces' width": 11.06, "step's period": 3.13, "step's height": 2.21}, "series": ["The step along [001] on Mo(110), by the terraces' width", "The step along [001] between (110) terraces, on the (320) faces of bcc crystals, by the crystal"], "method": "Plane-wave PAW DFT in VASP 6.6.1, in r²SCAN+rVV10, PBEsol, RPBE and LDA, with the dataset Mo_pv (made for PBE), a cutoff of 400 eV and 0.3 eV of first-order Methfessel–Paxton smearing, from which the energies are extrapolated to none. In rVV10, b is 11.95. PBEsol relaxed the atoms, keeping their symmetry, until no force passed 0.006 eV/Å, with rough real-space projectors and 24 k-points in the whole zone. Each method's energy is a single point on that structure, stretched to the method's own bulk lattice, on 110 k-points in PBEsol and as dense a mesh in the others. Each slab's energy includes a small correction for the truncation of its Ewald sum. The runs have no spin. There is no spin–orbit, zero-point or thermal term. No reconstruction was tried, though some real faces and edges have one.", "definitions": "A vicinal face is a regular staircase of terraces and steps, each one layer high. The step's energy is the face's energy less that of its terraces, for each period or length of step, so it includes the steps' interaction at this spacing. The terraces' part is read from a straight line through the energies of relaxed flat slabs of 4 to 12 layers, whose single points have 1525 k-points, at as many Mo atoms for the area projected on the terrace. That fit, and the mean that gives the terrace's work function, weight the thicker slabs more. The dipole is the fall in the work function from the flat terrace's, times the face's area for each period of step and the vacuum's permittivity, and is positive with its positive end outward. Each slab was cut from the bulk crystal with a centre of inversion, so that its two faces are alike, and no atom is held. Lengths are in Å, and atoms are listed from the outermost in. Neighbours are those within 3.25 Å as cut. An atom's move and the mean change in its distances to them are from the slab as cut. Its d centre is the mean energy of its filled d states, relative to the Fermi level.", "known_errors": "This method missed our check against 13 measured step energies, some of which are free energies at high temperature. r²SCAN+rVV10's median error was 17% (PBEsol 11%, LDA 14%, RPBE 41%), within our mark of 20%, but only 61% of clearly different pairs came in the right order, where we asked for 80%. Its eight values on Cu, Ag, Pt and Pb were all within 20%, and two on TiN(100) within 31%. On Nb(110) it was five times the measured value, whose surface probably held oxygen. Its dipoles were 28% under the measured one on Cu(111), and 76% under on Pt(111). In PBEsol tests, steps' energies on Cu(111), Cu(100), Ru(0001), Mo(110) and Ir(111) stayed within ±1.5% in slabs 16 to 24 Å thick. Al's were up to 17% higher at 18 Å than at 24 Å with a denser k-mesh and wider smearing, and their dipoles were up to 3.5 times as large, or of the other sign. From 24 to 36 Å, four of Al's then stayed within ±3%, though their dipoles still moved by 10 to 28%. One on Ir(110) varied by ±9% from 18 to 30 Å, one on Pb(100) by ±10% from 18 to 24 Å, and one on Pb(111) by ±13% from 18 to 36 Å. On wide terraces of Cu and Ag, a k-mesh 1.7 times as dense each way moved them by 1 to 3%. Relaxing in each method moved those on Cu, Ru, Mo and TiN(100) by at most 0.5%. None of 13 steps found a lower structure when shaken in a cell twice as long.", "step_energy_meV_per_period": {"r²SCAN+rVV10": 732, "PBEsol": 681, "RPBE": 601, "LDA": 688}, "step_energy_meV_per_ang": {"r²SCAN+rVV10": 232.6, "PBEsol": 217.6, "RPBE": 189.5, "LDA": 221.1}, "agreement": "The methods agree on its sign, and their range is 19% of their mean.", "changes_in_PBEsol's_energy_per_period_in_numerical_checks": {"a slab about 13 Å thick in place of 18": "+2 meV (0%)", "a k-mesh about 1.25 times as coarse each way": "-5 meV (1%)", "the two flat slabs of the nearest thicknesses in place of the line through all": "-1 meV (0%)"}, "trial_with_spin": "In r²SCAN+rVV10, on the relaxation's k-mesh and begun with 1 μB on each transition-metal atom, the thinner slab kept no moment over 0.05 μB.", "vicinal_face's_surface_energy_J_per_m2": {"r²SCAN+rVV10": 3.62, "PBEsol": 3.383, "RPBE": 2.857, "LDA": 3.483}, "vicinal_face's_work_function_eV": {"r²SCAN+rVV10": 4.41, "PBEsol": 4.39, "RPBE": 4.12, "LDA": 4.59}, "step_dipole_debye_per_period": {"r²SCAN+rVV10": 0.268, "PBEsol": 0.252, "RPBE": 0.248, "LDA": 0.24}, "change_in_PBEsol's_dipole_on_the_thinner_slab": "+0.003 debye (1%)", "in_PBEsol": {"missing_neighbours_per_period_beyond_the_terraces'": 2.0, "estimate_from_the_terrace's_energy_and_square_roots_of_neighbour_counts_meV_per_period": 737, "fall_in_the_step's_energy_by_relaxation_meV_per_period": 224, "slab": {"face": "(320)", "atoms": {"Mo": 41}, "thickness_in_the_terrace's_layers": 8.2, "cell_ang": [[3.128, 0.0, 0.0], [0.0, 11.278, 0.0], [0.0, 0.0, 29.4]], "upper_face's_atoms_that_lack_neighbours": ["Mo at 0.00 9.41 23.17; 8 neighbours; moved by +0.00 -0.14 -0.20; bonds -3.4%; d centre -2.13 eV", "Mo at 1.56 7.39 22.84; 10 neighbours; moved by +0.00 +0.02 -0.11; bonds -1.8%; d centre -2.47 eV", "Mo at 0.00 5.22 22.42; 10 neighbours; moved by +0.00 +0.01 -0.09; bonds -1.0%; d centre -2.30 eV", "Mo at 1.56 3.07 22.00; 10 neighbours; moved by +0.00 +0.03 -0.08; bonds -1.1%; d centre -2.31 eV", "Mo at 0.00 0.89 21.63; 11 neighbours; moved by +0.00 +0.02 -0.01; bonds -0.3%; d centre -2.26 eV", "Mo at 1.56 10.00 21.24; 13 neighbours; moved by +0.00 +0.02 +0.03; bonds -0.7%; d centre -2.90 eV"]}}, "terrace's_surface_energy_J_per_m2": {"r²SCAN+rVV10": 3.357, "PBEsol": 3.135, "RPBE": 2.643, "LDA": 3.23}, "terrace's_work_function_eV": {"r²SCAN+rVV10": 4.69, "PBEsol": 4.66, "RPBE": 4.38, "LDA": 4.85}, "bulk_lattices_ang": {"r²SCAN+rVV10": {"a": 3.149}, "PBEsol": {"a": 3.128}, "RPBE": {"a": 3.174}, "LDA": {"a": 3.113}}, "run_times": ["r²SCAN+rVV10 fit of a bulk lattice, in VASP (1 atoms): 108 s on 16 vCPUs (AMD EPYC).", "PBEsol fit of a bulk lattice, in VASP (1 atoms): 34 s on 16 vCPUs (AMD EPYC).", "RPBE fit of a bulk lattice, in VASP (1 atoms): 27 s on 16 vCPUs (Intel Xeon).", "LDA fit of a bulk lattice, in VASP (1 atoms): 26 s on 16 vCPUs (Intel Xeon).", "PBEsol relaxation of a slab, in VASP (41 atoms): 1,127 s on 32 vCPUs (AMD EPYC).", "r²SCAN+rVV10 single point of a slab, in VASP (41 atoms): 3,755 s on 32 vCPUs (AMD EPYC).", "PBEsol relaxation of a slab, in VASP, 10 runs (4 to 29 atoms): 90 to 2,325 s each on 16 vCPUs (AMD EPYC).", "r²SCAN+rVV10 single point of a slab, in VASP, 10 runs (4 to 29 atoms): 275 to 2,699 s each on 16 vCPUs (AMD EPYC).", "PBEsol single point of a slab, in VASP, 2 runs (41 atoms): 1,372 to 1,692 s each on 32 vCPUs (AMD EPYC).", "PBEsol single point of a slab, in VASP, 10 runs (4 to 29 atoms): 87 to 1,060 s each on 16 vCPUs (AMD EPYC, Intel Xeon).", "RPBE single point of a slab, in VASP (41 atoms): 1,561 s on 32 vCPUs (AMD EPYC).", "RPBE single point of a slab, in VASP, 9 runs (4 to 12 atoms): 123 to 1,213 s each on 16 vCPUs (AMD EPYC, Intel Xeon).", "LDA single point of a slab, in VASP (41 atoms): 1,454 s on 32 vCPUs (AMD EPYC).", "LDA single point of a slab, in VASP, 9 runs (4 to 12 atoms): 108 to 1,365 s each on 16 vCPUs (AMD EPYC, Intel Xeon)."]}